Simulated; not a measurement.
{"formula": "Ag2InGaSe4", "space_group": "I-4", "property": "point defect", "of": {"defect": "Ag vacancy", "site": ["Ag", "2c", 0, 0.5, 0.25]}, "method": {"name": "r²SCAN+rVV10 supercell at one k-point, searched from several starting structures in PBEsol, corrected for its size, and set against HSE06's band edges", "program": "VASP 6.6.1, with our DFT code for the band edges and the permittivity, and pydefect 0.10.1 for the correction"}, "notes": ["Charges from +1 to −1 were calculated, in a supercell of 48 atoms whose images lie 11.1 Å apart. There, at one mean-value k-point, away from Γ, VASP relaxed seven defect structures with PBEsol, and then, with r²SCAN+rVV10, the best at each charge that the defect held. A relaxation stops, often at its first step in the second functional, once it is predicted to gain under 4 meV more in the first or 8 meV in the second, and that gain is counted. One that runs out of steps may have up to 50 meV left. The size correction (after Kumagai and Oba) uses a static permittivity of 10.7 to 11.0 by axis. Of two sites it is on the one that is lowest at a charge of −1, by 0.02 eV in PBEsol. Its other charges were started only there, and on another site its levels may differ.", "The remaining notes are on the crystal's structure and ground state.", "r²SCAN+rVV10 puts Cu's and Ag's filled d levels too high, so such a compound's gap is typically 0.6 to 1.1 eV too narrow, and can close."], "values": {"host_band_gap_eV": 1.18, "stable_charges": [0, -1], "transition_levels": [{"charges": "0/-1", "above_valence_band_eV": 0.05, "below_conduction_band_eV": 1.13, "kind": "shallow acceptor"}], "formation_energy_with_fermi_level_at_valence_band_top_eV": {"0": 0.72, "-1": 0.77}, "formation_energy_with_fermi_level_in_mid_gap_eV": 0.18, "growth_for_these_energies": {"favours_the_defect": "most", "chemical_potentials_from_elements_at_0_K_eV": {"Ag": -0.29}, "in_equilibrium_with": ["elemental Se", "solid AgGaSe₂ from the Materials Project", "solid AgInSe₂ from the Materials Project", "solid InGaSe₃ from the Materials Project"]}, "opposite_growth": {"chemical_potentials_from_elements_at_0_K_eV": {"Ag": 0.0}, "in_equilibrium_with": ["elemental Ag"], "adds_to_formation_energy_eV": 0.29}}, "structure": {"cell": {"a": 6.048, "c": 11.377}, "sites": [["Ag", "2a", 0, 0, 0], ["Ag", "2c", 0, 0.5, 0.25], ["In", "2b", 0, 0, 0.5], ["Ga", "2d", 0, 0.5, 0.75], ["Se", "8g", 0.2316, 0.2643, 0.6312]], "relaxed_in": "r²SCAN+rVV10", "starting_structure": "a calculated one from the Materials Project"}, "ground_state": {"method": "r²SCAN+rVV10", "program": "our DFT code", "energy_above_hull_meV_per_atom": 1, "magnetic_order": "none"}, "notes_on_the_results": {"notes": ["Aligned by the mean electrostatic potential, HSE06's valence-band top lies 0.35 eV below r²SCAN+rVV10's, and its conduction-band bottom 0.25 eV above r²SCAN+rVV10's, whose gap is 0.58 eV with the supercell's settings. Unless it is said below, a deep level stays put while those edges move, so its depth changes by that edge's shift.", "The level (0/−1) is shallow: no deeper state of its hole was found by a search that began in PBEsol, and a hydrogen-like model with a calculated band mass of 0.43 free-electron masses binds it by roughly 0.05 eV.", "At a charge of −1, its 4 nearest Se (at first 2.65 Å away) move about 0.2 Å inwards.", "With the Fermi level less than 0.41 eV below the conduction-band bottom its energy is below zero, so it would form until it had pushed the Fermi level back."], "on_the_method": {"known_error": "This sort of defect wasn't checked systematically, but donors' levels deeper than 0.1 eV were 0.4 eV from measured ones on average, and anion vacancies' 0.6 eV; formation energies were 0.5 eV off for Schottky and Frenkel pairs, nearly all in halides, and a like calculation of neutral oxygen vacancies was 0.8 eV off."}}, "run_times": {"this_property": ["Our DFT code, r²SCAN single point, 2 runs (8 atoms): 7 s (4×4×4 k-mesh) and 19 s (200 k-points) on 4 vCPUs (AMD EPYC).", "Our DFT code, r²SCAN single point with band energies, 2 runs (8 atoms, 5×5×5 k-mesh): 12 s (bands at 3 k-points) and 23 s (bands at 97 k-points) on 4 vCPUs (AMD EPYC).", "Our DFT code, HSE06 single point (8 atoms, 75 k-points): 30 s on 16 vCPUs (AMD EPYC).", "Our DFT code, r²SCAN single point with band energies (8 atoms, 5×5×5 k-mesh, bands at 4 k-points): 10 s on 4 vCPUs (AMD EPYC).", "Our DFT code, r²SCAN DFPT Γ-point phonons, permittivity and Born charges with their ground state (8 atoms, 200 k-points, further k-points of its own for the field's response): 5.1 min on 4 vCPUs (Intel Xeon 6975P-C).", "pydefect, finite-size charge corrections, 6 runs: 2 to 3 s each on 4 vCPUs, summing to 14 s.", "Its runs, timed or not, include those on the perfect crystal, and any on an element, but not those behind its hull of competing phases."]}}